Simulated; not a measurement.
{"formula": "Ba6Ru2ON6", "space_group": "R-3", "property": "Bader charges", "method": {"name": "r²SCAN, with Bader's analysis of the density", "program": "our DFT code", "known_error": "In our tests on over 100 crystals, our DFT code's and VASP's mean charges of an element differed by 0.01 e in the median, and by about 0.3 e at most, in perchlorates, where our DFT code's match a calculation with all the electrons."}, "notes": ["A Bader charge is not an oxidation state: in a salt it's usually smaller, and in an alloy it also counts how the atoms share the space.", "Our own script averages the atoms' charges, and gives any maximum of the density on a bond between two like atoms of a non-metal or metalloid to those atoms.", "Electrons between the atoms, as in an electride, count as an atom's unless the density has a maximum there.", "The remaining notes are on the crystal's structure and ground state.", "r²SCAN can give a metal moments that are too large, or that the real one lacks, and can choose the wrong order."], "caution": "The crystal's structure or ground state is in some doubt; see the notes after the results.", "values": {"mean_charges_e": {"Ba": 1.37, "Ru": 0.79, "O": -1.44, "N": -1.38}, "mean_basin_volumes_Å3": {"Ba": 26.4, "Ru": 21.3, "O": 15.3, "N": 17.2}, "electrons_outside_the_atoms_per_formula_unit": 0.13}, "structure": {"cell": {"a": 8.046, "c": 17.295}, "sites": [["Ba", "18f", 0.016, 0.4289, 0.7478], ["Ru", "6c", 0, 0, 0.2492], ["O", "3a", 0, 0, 0], ["N", "18f", 0.0088, 0.2301, 0.2478]], "relaxed_in": "r²SCAN", "starting_structure": "a calculated one, made by putting other elements into a structure from the Materials Project or the Crystallography Open Database and relaxing it with the learned potential PET-OMat"}, "ground_state": {"method": "r²SCAN", "program": "our DFT code", "energy_above_hull_meV_per_atom": 0, "magnetic_order": "antiferromagnetic"}, "notes_on_the_results": {"notes": ["The density has maxima away from the nuclei, whose 0.13 electrons per formula unit belong to no atom.", "The remaining notes are on the crystal's structure and ground state.", "The ground state's Fermi level lies about 0.2 eV below a gap of about 0.6 eV, with 2 holes between them for every 30 atoms.", "The ground state leaves out spin–orbit coupling, which is strong on Ru, and can change or remove the moments, and with them the order and any gap."]}, "run_times": {"this_property": ["Our DFT code, r²SCAN single point with Bader charges (30 atoms, 200 k-points, spin-polarised): 64 s on 16 vCPUs (AMD EPYC)."]}}